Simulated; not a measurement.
{"formula": "ScHfNiRh", "space_group": "F-43m", "property": "Bader charges", "method": {"name": "r²SCAN, with Bader's analysis of the density", "program": "our DFT code", "known_error": "In our tests on over 100 crystals, our DFT code's and VASP's mean charges of an element differed by 0.01 e in the median, and by about 0.3 e at most, in perchlorates, where our DFT code's match a calculation with all the electrons."}, "notes": ["A Bader charge is not an oxidation state: in a salt it's usually smaller, and in an alloy it also counts how the atoms share the space.", "Our own script averages the atoms' charges, and gives any maximum of the density on a bond between two like atoms of a non-metal or metalloid to those atoms.", "Electrons between the atoms, as in an electride, count as an atom's unless the density has a maximum there.", "The values leave out spin–orbit coupling."], "values": {"mean_charges_e": {"Sc": 1.56, "Hf": 1.51, "Ni": -1.17, "Rh": -1.9}, "mean_basin_volumes_Å3": {"Sc": 10.2, "Hf": 14.2, "Ni": 17.9, "Rh": 23.4}}, "structure": {"cell": {"a": 6.402}, "sites": [["Sc", "4a", 0, 0, 0], ["Hf", "4b", 0.5, 0.5, 0.5], ["Ni", "4c", 0.25, 0.25, 0.25], ["Rh", "4d", 0.75, 0.75, 0.75]], "relaxed_in": "r²SCAN", "starting_structure": "a calculated one from the Alexandria database"}, "ground_state": {"method": "r²SCAN", "program": "our DFT code", "energy_above_hull_meV_per_atom": 97, "magnetic_order": "none"}, "run_times": {"this_property": ["Our DFT code, r²SCAN single point with Bader charges (4 atoms, 15×15×15 k-mesh): 15 s on 4 vCPUs (AMD EPYC)."]}}